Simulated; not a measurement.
{"formula": "YPu3O8", "space_group": "R-3m", "property": "electric field gradients and quadrupole couplings", "method": {"name": "r²SCAN+U (U = 1 eV on Pu)", "program": "dft", "known_error": "In our tests on 74 crystals, none a known magnet or with a U, 83 quadrupole couplings lay typically 10% from the measured ones, but small ones can be far off, and in four salts with nearly degenerate d orbitals Fe's Mössbauer splittings were mostly 1.6 to 3 times too large."}, "notes": ["The gradients are for atoms at rest. Vzz is the tensor's principal value of largest size. A coupling is the size of eQVzz/h, for the isotope's tabulated quadrupole moment Q (Stone, IAEA, INDC(NDS)-0833, 2021). A site's number counts its element's sites in the structure's order.", "Spin–orbit coupling is left out, which can move the gradients at and beside Pu. In our tests it moved some heavy elements' by next to nothing, and Bi's in Bi₂Se₃ by over half.", "The gradients are those of the magnetic state, whose order, uneven filling of the orbitals or slight distortion can give a site a gradient or an asymmetry that the structure's symmetry forbids. Where it makes a site's atoms differ, the largest is given. An NQR line leaves out the hyperfine field of that order, which would split it.", "The remaining notes are on the crystal's structure and ground state.", "r²SCAN+U can choose the wrong magnetic order, or give one to a crystal that really has none."], "caution": "Some of these results are doubtful; see the notes after them.", "structure": {"cell": {"a": 3.826, "c": 36.723}, "sites": [["Y", "3a", 0, 0, 0], ["Pu", "3b", 0, 0, 0.5], ["Pu", "6c", 0, 0, 0.2512], ["O", "6c", 0, 0, 0.0652], ["O", "6c", 0, 0, 0.1878], ["O", "6c", 0, 0, 0.31], ["O", "6c", 0, 0, 0.4371]], "relaxed_in": "r²SCAN+U (U = 1 eV on Pu)", "starting_structure": "a calculated one, made by putting other elements into a structure from the Materials Project or the Crystallography Open Database and relaxing it with the learned potential PET-OMat"}, "values": {"sites": {"Y": {"Vzz_1e21_V_per_m2": 1.17, "asymmetry": 0.4}, "Pu1": {"Vzz_1e21_V_per_m2": null}, "Pu2": {"Vzz_1e21_V_per_m2": null}, "O1": {"Vzz_1e21_V_per_m2": -1.73, "asymmetry": 0.74, "Vzz_axis": "towards a neighbouring Y", "isotope": "17O", "quadrupole_coupling_size_MHz": 1.07, "highest_NQR_line_MHz": 0.295}, "O2": {"Vzz_1e21_V_per_m2": -0.65, "asymmetry": 0.77, "Vzz_axis": "towards a neighbouring Pu", "isotope": "17O", "quadrupole_coupling_size_MHz": 0.401, "highest_NQR_line_MHz": 0.11}, "O3": {"Vzz_1e21_V_per_m2": 1.67, "asymmetry": 0.42, "Vzz_axis": "along c (towards a neighbouring Pu)", "isotope": "17O", "quadrupole_coupling_size_MHz": 1.03, "highest_NQR_line_MHz": 0.3}, "O4": {"Vzz_1e21_V_per_m2": 0.92, "asymmetry": 0.73, "Vzz_axis": "at 26° to its shortest bond (to Pu)", "isotope": "17O", "quadrupole_coupling_size_MHz": 0.569, "highest_NQR_line_MHz": 0.158}}}, "ground_state": {"method": "r²SCAN+U", "program": "dft", "energy_above_hull_meV_per_atom": 29, "magnetic_order": "ferromagnetic", "kind_of_order_is_decided_in_this_method": false}, "notes_on_the_results": {"notes": ["In 10²¹ V/m², Vzz comes out as +14.0 (asymmetry 0.17) at Pu1 and −3.28 (asymmetry 0.23) at Pu2. That isn't given as a value, since the f shell may be partly filled, and this calculation can't be relied on for which of its orbitals are filled.", "By Löwdin's projections, O1's p orbital along the axis of Vzz holds 1.64 electrons, and the two across it 1.59 each on average; O3's p orbital along the axis of Vzz holds 1.59 electrons, and the two across it 1.65 each on average; O4's p orbital along the axis of Vzz holds 1.58 electrons, and the two across it 1.61 each on average. These counts move charge from anions to cations, so they compare only between sites with like neighbours, and to about 0.03 electron. In our tests an imbalance of under 0.2 electron followed the gradient poorly.", "At Y, a coarser mesh of k-points may change the gradient by up to a quarter, or by 0.04 × 10²¹ V/m² where it is small.", "The remaining notes are on the crystal's structure and ground state.", "The ground state's moments on plutonium are the spins alone, without the orbital moments that spin–orbit coupling brings. The real moments on plutonium, and their order, may be quite different, or they may vanish.", "The magnetic order is undecided, since the lowest states are too close to rank with confidence.", "An order of the f orbitals strains the crystal by up to 0.8% and shifts atoms by up to 0.02 Å, which is averaged out in the structure that is given.", "The electrons with a U may settle in several states, and this is the lowest that a search found in this cell.", "The crystal comes out as a metal with its U, which suits insulators: a U favours moments, and an order of charges or orbitals that would open a gap can be missed."]}, "run_times": {"this_property": ["r²SCAN+U single point with electric field gradients, 2 runs (12 atoms, spin-polarised): 3.7 min (1,326 k-points) and 4.3 min (572 k-points) on 16 vCPUs.", "r²SCAN+U single point (12 atoms, 572 k-points, spin-polarised): 3.5 min on 16 vCPUs (Intel Xeon).", "Together these used 3.1 vCPU-hours."]}}